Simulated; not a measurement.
{"formula": "AgScF5", "space_group": "Immm", "property": "relaxed structure and formation energy", "method": {"name": "r²SCAN", "program": "dft", "known_error": "On oxides and halides in our tests, it missed measured formation enthalpies by 0.07 eV per atom and volumes by 1% on average. Its competing phases and elements may have used any of our builds. Put on one zero, their energies agreed within 0.13 meV per atom in nine of ten, but about one magnetic run in fifty ended in another state."}, "notes": ["A learned potential took the relaxation's first steps, and DFT finished it. No distortion of lower symmetry was looked for, except any that an order of spins or orbitals brings, so the crystal may be unstable against one.", "The hull is built from a list of measured and predicted phases of these elements, in the same method. Most of those were relaxed by a learned potential and then loosely by DFT, which in a few left the potential's cell as it was.", "In our tests the cohesive energies of 22 transition metals missed by 0.4 eV per atom on average, and a compound carries its elements' errors in proportion.", "A label such as F1 counts that element's sites, in the structure's order.", "The formation energy is relative to fcc Ag, hcp Sc (ferromagnetic in r²SCAN, unlike the real metal; the moments lower that metal by about 40 meV per Sc atom) and F₂ molecules.", "Our list of phases has no other structure of this formula, so none was compared.", "Its gap is called direct or indirect in the zone of the magnetic cell, which is twice as large as the crystal's primitive cell and folds its bands.", "r²SCAN can choose the wrong magnetic order, or give one to a crystal that really has none."], "caution": "Some of these results are doubtful; see the notes after them.", "structure": {"cell": {"a": 3.98, "b": 6.66, "c": 8.072}, "sites": [["Ag", "2a", 0, 0, 0], ["Sc", "2c", 0.5, 0.5, 0], ["F", "2d", 0.5, 0, 0.5], ["F", "4h", 0, 0.3018, 0.5], ["F", "4i", 0, 0, 0.2506]], "relaxed_in": "r²SCAN", "before_relaxation": {"source": "a calculated one from the Alexandria database", "space_group": "Immm", "cell": {"a": 4.02, "b": 6.812, "c": 8.182}, "sites": [["Ag", "2a", 0, 0, 0], ["Sc", "2c", 0.5, 0.5, 0], ["F", "2d", 0.5, 0, 0.5], ["F", "4h", 0, 0.2985, 0.5], ["F", "4i", 0, 0, 0.2518]]}}, "values": {"formation_energy_eV_per_atom": -2.935, "energy_above_hull_meV_per_atom": 66, "cohesive_energy_eV_per_atom": 4.55, "band_gap_eV": 1.03, "gap_is_direct": false, "least_direct_gap_eV": 1.1, "density_g_per_cm3": 3.85, "volume_Å3_per_atom": 15.28, "magnetic_order": "antiferromagnetic", "kind_of_order_is_decided_in_this_method": true, "net_moment_μB_per_formula_unit": 0.0, "dimensions_of_bonding": 3, "is_polar": false, "nearest_neighbours_Å": {"Sc–F": 1.99, "Ag–F": 2.02}, "neighbours": {"Ag": "6 F (2 at 2.02 and 4 at 2.39 Å, the nearest two 180° apart)", "Sc": "6 F (2 at 1.99 and 4 at 2.01 Å) [ScF₆ octahedron]", "F1": "2 Sc at 1.99 Å (180° apart)", "F2": "1 Sc at 2.01 Å and 2 Ag at 2.39 Å", "F3": "1 Sc at 2.01 Å and 1 Ag at 2.02 Å (Sc–F–Ag 180°)"}, "shortest_distances_of_other_pairs_Å": {"Ag–Sc": 3.88, "Ag–Ag": 3.98, "Sc–Sc": 3.98}, "lowest_mixture_of_other_formulas": [{"formula": "ScF3", "space_group": "Pm-3m", "share_of_atoms": 0.571, "formation_energy_eV_per_atom": -4.256, "structure_is_from": "the Materials Project"}, {"formula": "AgF2", "space_group": "Pbca", "share_of_atoms": 0.429, "formation_energy_eV_per_atom": -1.328, "structure_is_from": "the Materials Project"}], "energy_above_that_mixture_meV_per_atom": 66}, "notes_on_the_results": {"notes": ["Through its 6 F, Ag shares edges with 2 Ag, and corners with 6 Sc. Through its 6 F, Sc shares corners with 6 Ag and 2 Sc (Sc–F–Sc 180°).", "Without a U, the gap in r²SCAN of a compound with moments on an open d shell can be several times too narrow."]}, "run_times": {"relaxation_and_ground_state": ["The learned potential PET-MAD, first guess at the structure, which DFT may not use (7 atoms): 15 s on 4 vCPUs (AMD EPYC).", "r²SCAN single point, 11 runs: from 5 s (7 atoms, 135 k-points, light settings) to 18 s (7 atoms, 360 k-points, spin-polarised) on 4 vCPUs (AMD EPYC), summing to 1.8 min.", "r²SCAN single point (14 atoms, 180 k-points, spin-polarised): 12 s on 16 vCPUs (AMD EPYC).", "r²SCAN relaxation, 2 runs (spin-polarised): 8 s (7 atoms, 192 k-points, 5 steps) and 15 s (14 atoms, 180 k-points, 4 steps) on 16 vCPUs (AMD EPYC).", "r²SCAN single point with band energies, 3 runs (14 atoms, 180 k-points, spin-polarised): from 14 s (bands at 109 k-points) to 15 s (bands at 41 k-points) on 16 vCPUs (AMD EPYC), summing to 43 s.", "Together these used 29 vCPU-minutes."]}}